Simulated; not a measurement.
{"formula": "Y3Pd2Zn7", "space_group": "R-3m", "property": "relaxed structure and formation energy", "method": {"name": "r²SCAN", "program": "dft", "known_error": "On alloys and other crystals with few anions or none in our tests, it missed measured formation enthalpies by 0.05 eV per atom and volumes by 1.5% on average. Its competing phases and elements may have used any of our builds. Put on one zero, their energies agreed within 0.13 meV per atom in nine of ten, but about one magnetic run in fifty ended in another state."}, "notes": ["A learned potential took the relaxation's first steps, and DFT finished it. No distortion of lower symmetry was looked for, except any that an order of spins or orbitals brings, so the crystal may be unstable against one.", "The hull is built from a list of measured and predicted phases of these elements, in the same method. Most of those were relaxed by a learned potential and then loosely by DFT, which in a few left the potential's cell as it was.", "In our tests the cohesive energies of 22 transition metals missed by 0.4 eV per atom on average, and a compound carries its elements' errors in proportion.", "The states at the Fermi level are averaged over about 0.1 eV.", "A label such as Y1 counts that element's sites, in the structure's order.", "The formation energy is relative to hcp Y (ferromagnetic in r²SCAN, unlike the real metal; the moments lower that metal by about 40 meV per Y atom), fcc Pd (ferromagnetic in r²SCAN, unlike the real metal; the moments lower that metal by about 10 meV per Pd atom) and hcp Zn.", "Our list of phases has no other structure of this formula, so none was compared."], "values": {"formation_energy_eV_per_atom": -0.494, "energy_above_hull_meV_per_atom": 69, "cohesive_energy_eV_per_atom": 3.07, "band_gap_eV": 0.0, "states_at_fermi_level_per_eV_per_atom": 0.55, "unenhanced_sommerfeld_coefficient_mJ_per_K2_per_mol_of_atoms": 1.3, "density_g_per_cm3": 7.26, "volume_Å3_per_atom": 17.86, "magnetic_order": "none", "dimensions_of_bonding": 3, "is_polar": false, "nearest_neighbours_Å": {"Pd–Zn": 2.61, "Zn–Zn": 2.65, "Y–Pd": 3.08, "Y–Zn": 3.11}, "neighbours": {"Y1": "6 Pd at 3.08 Å, 12 Zn at 3.41 Å and 2 Y at 3.73 Å", "Y2": "12 Zn (6 at 3.11, 3 at 3.14 and 3 at 3.21 Å) and 4 Y (3 at 3.32 and 1 at 3.73 Å)", "Pd": "6 Zn (3 at 2.61 and 3 at 2.64 Å), 3 Y at 3.08 Å and 3 Pd at 3.08 Å", "Zn1": "6 Zn at 2.71 Å and 6 Y at 3.14 Å [icosahedron]", "Zn2": "2 Pd at 2.61 and 2.64 Å, 5 Zn (2 at 2.65, 2 at 2.69 and 1 at 2.71 Å) and 5 Y (2 at 3.11, 1 at 3.21 and 2 at 3.41 Å) [icosahedron]"}, "lowest_mixture_of_other_formulas": [{"formula": "YZn3", "space_group": "Pnma", "share_of_atoms": 0.5, "formation_energy_eV_per_atom": -0.407, "structure_is_from": "the Materials Project"}, {"formula": "YPdZn", "space_group": "Pnma", "share_of_atoms": 0.25, "formation_energy_eV_per_atom": -0.771, "structure_is_from": "the Materials Project"}, {"formula": "YPd2Zn3", "space_group": "P6/mmm", "share_of_atoms": 0.25, "formation_energy_eV_per_atom": -0.668, "structure_is_by_analogy": true}], "energy_above_that_mixture_meV_per_atom": 69}, "structure": {"cell": {"a": 5.34, "c": 26.039}, "sites": [["Y", "3a", 0, 0, 0], ["Y", "6c", 0, 0, 0.1432], ["Pd", "6c", 0, 0, 0.3343], ["Zn", "3b", 0, 0, 0.5], ["Zn", "18h", 0.1652, 0.8348, 0.2517]], "relaxed_in": "r²SCAN", "before_relaxation": {"source": "a calculated one from the Alexandria database", "space_group": "R-3m", "cell": {"a": 5.393, "c": 26.257}, "sites": [["Y", "3a", 0, 0, 0], ["Y", "6c", 0, 0, 0.1429], ["Pd", "6c", 0, 0, 0.3343], ["Zn", "3b", 0, 0, 0.5], ["Zn", "18h", 0.165, 0.835, 0.2514]]}}, "notes_on_the_results": {"notes": ["No lower state came from starting with parallel or opposed spins."]}, "run_times": {"relaxation_and_ground_state": ["The learned potential PET-MAD, first guess at the structure, which DFT may not use (12 atoms): 17 s on 4 vCPUs (Intel Xeon).", "r²SCAN single point, 9 runs (12 atoms): from 5 s (196 k-points, light settings) to 25 s (196 k-points, spin-polarised, light settings) on 4 vCPUs (AMD EPYC), summing to 1.9 min.", "r²SCAN single point, 3 runs (24 atoms, spin-polarised, light settings): from 13 s (98 k-points) to 27 s (100 k-points) on 16 vCPUs (AMD EPYC), summing to 54 s.", "r²SCAN relaxation, 2 runs (12 atoms, 5 steps): 10 s (500 k-points) and 12 s (196 k-points) on 16 vCPUs (AMD EPYC).", "r²SCAN single point with band energies (12 atoms, 242 k-points, bands at 150 k-points): 12 s on 16 vCPUs (AMD EPYC).", "Together these used 32 vCPU-minutes."]}}